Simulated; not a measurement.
{"formula": "MgHgZn2Se4", "space_group": "I-42m", "property": "point defect", "of": {"defect": "Al on Zn's site"}, "method": {"name": "HSE06 supercell at one k-point, with the atoms held where r²SCAN+rVV10 left them after a search in PBEsol, and corrected for its size", "program": "VASP 6.6.1, with our DFT code for the band gap and the permittivities, and pydefect 0.10.1 for the correction"}, "notes": ["Charges from +1 to −1 were calculated, in a supercell of 48 atoms whose images lie 10.9 Å apart. There, at one mean-value k-point, away from Γ, VASP relaxed ten defect structures with PBEsol, and then, with r²SCAN+rVV10, the best at each charge that the defect held. A relaxation stops, often at its first step in the second functional, once it is predicted to gain under 4 meV more in the first or 8 meV in the second, and that gain is counted. One that runs out of steps may have up to 50 meV left. The size correction (after Kumagai and Oba) uses a static permittivity of 10.7 to 10.8 by axis.", "Only the nearest neighbours are listed, so longer bonds may be left out.", "A shallow level's depth isn't the hybrid's own, since the model takes its mass and permittivity from the study in r²SCAN.", "The remaining notes are on the crystal's structure and ground state.", "The gap in r²SCAN+rVV10 is typically 20 to 30% too narrow, by our tests.", "With spin–orbit coupling a gap in r²SCAN+rVV10 is usually too narrow, so it needn't be nearer the real one than the gap without."], "caution": "Some of these results are doubtful; see the notes after them.", "structure": {"cell": {"a": 5.789, "c": 11.845}, "sites": [["Mg", "2a", 0, 0, 0], ["Hg", "2b", 0, 0, 0.5], ["Zn", "4d", 0, 0.5, 0.25], ["Se", "8i", 0.2421, 0.2421, 0.1352]], "relaxed_in": "r²SCAN+rVV10", "starting_structure": "a calculated one from the Alexandria database"}, "values": {"host_band_gap_eV": 1.98, "stable_charges": [1, 0], "transition_levels": [{"charges": "+1/0", "above_valence_band_eV": 1.96, "below_conduction_band_eV": 0.02, "kind": "shallow donor"}]}, "ground_state": {"method": "r²SCAN+rVV10", "program": "our DFT code", "energy_above_hull_meV_per_atom": 29, "magnetic_order": "none"}, "notes_on_the_results": {"notes": ["VASP then ran HSE06 on two of the defect's structures and on the perfect cell, with the atoms held. Those are the states that were stable in r²SCAN or might become so, and the hybrid hasn't tested any other charge. The valence-band top is the perfect cell's highest level, moved by r²SCAN's step from its k-point to the true top, and the gap of 2.0 eV is HSE06's by our DFT code. These values leave out spin–orbit coupling, which narrows the ground state's gap by 0.11 eV.", "As the Fermi level rises through the gap, the defect's charge goes from +1 to 0. (+1/0) is shallow: no deeper state of its electron was found, and a hydrogen-like model with a calculated band mass of 0.14 free-electron masses binds it by roughly 0.017 eV. No negative state was found to be stable in the gap.", "Counting from the valence-band top, the study from r²SCAN+rVV10's energies, in the same gap, has (+1/0) shallow, about 0.017 eV from the conduction-band bottom by a hydrogen-like model.", "At a charge of +1, it has 4 Se at 2.40 Å, where Zn had 4 Se at 2.46 Å.", "In HSE06 some of the charge is in a band at a charge of 0, so that state is left out.", "At a charge of −1 the extra electrons spread widely from each of the search's usual starting structures that settled in PBEsol, whose conduction band lies too low. So three distorted starting structures were relaxed again at a k-point where that band lies 0.40 eV higher. The lowest structure that kept those electrons localised was relaxed in r²SCAN+rVV10 at the usual k-point, and kept them there too.", "These further numbers aren't settled. A state at a charge of 0 isn't counted, since some of the charge is in a band. If it is counted, then by HSE06's own states, at +1 and 0, (+1/0) lies 0.81 eV inside the conduction band. The energy of so spread an electron depends on the cell. At its one k-point, the perfect crystal's lowest empty level lies 1.10 eV above the conduction-band bottom, and the electron gains up to 0.11 eV by exchange with itself."], "on_the_method": {"known_error": "Twenty donors' levels were 0.13 eV from measured ones on average, but the eight deeper than 0.1 eV were 0.3 off and the worst 1.2."}}, "run_times": {"this_property": ["Our DFT code, r²SCAN single point, 2 runs (8 atoms): 5 s (75 k-points) and 17 s (200 k-points) on 4 vCPUs (AMD EPYC).", "Our DFT code, r²SCAN single point with band energies, 2 runs (8 atoms, 75 k-points): 11 s (bands at 3 k-points) and 13 s (bands at 49 k-points) on 4 vCPUs (AMD EPYC).", "Our DFT code, HSE06 single point (8 atoms, 75 k-points): 39 s on 16 vCPUs (AMD EPYC).", "Our DFT code, r²SCAN single point with band energies (8 atoms, 5×5×5 k-mesh, bands at 4 k-points): 11 s on 4 vCPUs (AMD EPYC).", "Our DFT code, r²SCAN DFPT Γ-point phonons, permittivity and Born charges with their ground state (8 atoms, 147 k-points, further k-points of its own for the field's response): 54 s on 16 vCPUs (AMD EPYC).", "pydefect, finite-size charge corrections, 12 runs: 2 to 5 s each on 4 vCPUs (AMD EPYC), summing to 35 s.", "Its runs, timed or not, include those on the perfect crystal, and the semilocal search for the defect's structures."]}}